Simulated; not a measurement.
{"formula": "Ca2Pt4Al3Sn", "space_group": "P-4m2", "property": "optical response and colour of a metal", "method": {"name": "r²SCAN", "program": "dft", "known_error": "In our tests on 21 metals, its reflectance near 633 nm missed the measured one by 4 percentage points in the median, but by 19 to 28 in copper, TiN and AuAl₂, and in an earlier test by 38 in VN."}, "notes": ["The spectrum is that of independent particles, without local fields or spin–orbit coupling. The free electrons' damping isn't calculated, but taken as 0.1 eV. The transitions between bands are smeared by 0.1 eV, and their lifetimes, which would smooth peaks and dips, are left out.", "A reflectance is a flat surface's at normal incidence, and the colour is that of its mirror reflection in daylight. They and ε are means over polarisations. The film is free-standing and has that mean ε, and the sunlight is AM1.5G. The sphere is far smaller than the wavelength, and a value for a range is a mean over photon energy. The dip is the lowest clear local minimum from 390 to 750 nm, and its place is only rough.", "The lowest plasmon is taken as the first energy at which ε₁ rises through zero with an ε₂ under 2, or under 5 if that zero is sharp. The strongest peak of energy loss can lie far higher. Over 8 eV ε₁ often grazes zero, so the plasmon can be many eV wide, and another zero could have counted. Its energy hasn't been tested against measurement."], "values": {"unscreened_plasma_energy_of_free_electrons_eV": 4.66, "least_unscreened_plasma_energy_over_polarisations_eV": 3.32, "polarisation_of_plasmon_and_onset": "across c", "lowest_plasmon_eV": 13.27, "interband_onset_eV": null, "reflectance_percent": {"450 nm": 60, "550 nm": 58, "633 nm": 65, "650 nm": 65}, "permittivity_at_633_nm": {"ε1": -11, "ε2": 14}, "dip_in_reflectance": {"wavelength_nm": 540, "reflectance_percent": 58}, "interband_ε2": {"0.5 eV": 96, "0.75 eV": 49, "1 eV": 35, "1.25 eV": 32, "1.5 eV": 20, "2 eV": 13, "3 eV": 6.6, "5 eV": 6.3}, "plasmonic_quality_−ε1/ε2_at_633_nm": 0.76, "colour_CIELAB": {"L*": 82, "a*": 2, "b*": 1, "C*": 2}, "sunlight_absorbed_by_an_opaque_piece_percent": 31, "daylight_through_a_10_nm_film_percent": 33, "width_of_hyperbolic_range_eV": 0.0, "absorption_of_a_small_sphere_in_water_um2_per_um3": {"400 to 700 nm": 26, "700 to 1350 nm": 4.5}, "mean_interband_ε2_from_800_to_2500_nm": 41}, "structure": {"cell": {"a": 4.367, "c": 10.244}, "sites": [["Ca", "2g", 0, 0.5, 0.2394], ["Pt", "1a", 0, 0, 0], ["Pt", "1b", 0.5, 0.5, 0], ["Pt", "2g", 0, 0.5, 0.6426], ["Al", "1c", 0.5, 0.5, 0.5], ["Al", "2g", 0, 0.5, 0.8806], ["Sn", "1d", 0, 0, 0.5]], "relaxed_in": "r²SCAN", "starting_structure": "a calculated one from the Alexandria database"}, "ground_state": {"method": "r²SCAN", "program": "dft", "energy_above_hull_meV_per_atom": 61, "magnetic_order": "none"}, "notes_on_the_results": {"notes": ["The free electrons' plasma energy is 4.66 eV (5.2 across c and 3.3 along c). The plasmon is given for light polarised across c, where the crystal conducts best. That polarisation's ε₁ first rises through zero at 4.38 eV, but with an ε₂ of 4.9 that is too damped to count as a plasmon. With such a loss a zero counts only if its width is under a fifth of its energy, and this one's width is 2.79 eV. The lowest zero that is sharp, or has little loss, is the plasmon at 13.27 eV.", "Up to 8 eV, the mean ε₂ of the transitions between bands has a local peak of 6.3 at 4.9 eV. For light polarised across c, the ε₂ of the transitions between bands is already over 1 at 0.3 eV, the lowest energy that is looked at, so no onset is given. A clear window, in which it stays under 1 just above the plasmon, is looked for only where the plasmon lies under 5 eV.", "At 633 nm, by axis, ε is −7.2 + 13i across c and −18 + 17i along c. Depending on the polarisation, it reflects 60% across c and 75% along c, a contrast of 14 points by the unrounded values.", "The absorption of a small sphere of it in water has no strong, clear peak between 0.5 and 5 eV, but rises to 65 μm² per μm³ by 5 eV. The sphere's plasmon needs ε₁ near −3.5 and a small ε₂.", "From 3.68 eV to 4.37 eV, ε₁ is negative for one polarisation and positive for another, and that is the widest of several such stretches. But to count as hyperbolic it has to be larger in size than ε₂ in both, and no such range is 0.05 eV wide. Within that stretch it comes nearest at 4.12 eV, where ε is −1.1 + 5.0i across c and 1.0 + 4.9i along c."]}, "run_times": {"this_property": ["r²SCAN single point with independent-particle optics (10 atoms, 294 k-points, 147-point k-mesh for the optics, 148 bands, k·p interpolation between the k-points): 1.7 min on 4 vCPUs (AMD EPYC)."]}}